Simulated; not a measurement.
{"material": "amorphous SiO₂/largely crystalline HfO₂ with an oxide layer of 75% Ce and 25% Lu", "family": "dipole layers between amorphous silica and largely crystalline hafnia", "design": {"dopant": "Lu", "codopant": "Ce", "share": 75}, "added_cations_1e14_per_cm2": {"Ce": 5.44, "Lu": 1.81}, "method": "Learned potentials made this structure. NEP89 quenched the two films, and PET-MAD relaxed them, and then, with every mass set to 25 u, melted the middle of the stack at 5000 K, held it at 3200 K for 4.5 ps, cooled it to 1400 K in 9 ps and then to 100 K, and relaxed it. r²SCAN at 500 eV (PAW, Γ point, dipole correction) then relaxed it for up to 12 steps, towards 0.12 eV/Å. Atoms tagged 0 stayed where the potentials put them, and those tagged 2 moved as one body. The undoped stacks' and crystalline oxides' values were calculated beforehand in the DFT code, with the same PAW files. A threshold shift is the vacuum step of a blank, which is the same stack with a layer of HfO₂, less this stack's.", "check_against_measurements": "This method missed its check: for six elements, differences between mean shifts were 0.32 V off, where 0.25 was allowed and predicting no change gives 0.44. That supports a large change's direction, and not its size. The other quantities are unchecked. No measured shift was compared for Ce. No measured shift was compared for Lu.", "limits": "There is no silicon channel, gate metal or fixed charge, and the layer was put at the interface by hand. The potentials have no explicit long-range electrostatics. PET-MAD's energies favour large dipoles more than r²SCAN's do, so it probably exaggerates differences between layers. The slab's free faces can set its gap. The melt's height is fixed by an assumed volume for each oxide, which the added thickness mostly repeats.", "note": "This is one small glass. Its step scatters from glass to glass by 0.6 to 1.2 V, depending on the layer, so only the mean of many is a prediction. A state's shares are as the DFT code divides it among the atoms, and another division would give other shares.", "zero_of_the_shifts": "The blank only adds HfO₂ to HfO₂, which should shift nothing, yet its vacuum step lies 0.26 ± 0.05 V from that of the stack with no layer, for an unknown cause. So the zero of these shifts is unsure by about that much, and those from the blank were mostly more negative than the measured ones.", "threshold_shift_of_all_cells_V": {"mean": -0.427, "standard_error": 0.062, "cells": 127, "mean_from_the_stack_with_no_layer": -0.159}, "r2SCAN": {"vacuum_step_hafnia_less_silica_eV": -0.831, "slab_gap_eV": 0.954, "highest_filled_state_shares": {"O": 0.94, "Si": 0.0, "Hf": 0.05, "Lu": 0.0, "Ce": 0.02}, "lowest_empty_state_shares": {"O": 0.04, "Si": 0.0, "Hf": 0.0, "Lu": 0.0, "Ce": 0.96}, "threshold_shift_V": -0.844, "largest_force_left_eV_per_angstrom": 0.103, "dopants": {"Ce": {"effective_coordination_number": 5.13, "oxygen_bond_angstrom": 2.265, "share_of_its_oxygens_on_Si": 0.39, "share_of_its_oxygens_on_Hf": 0.61}, "Lu": {"effective_coordination_number": 6.86, "oxygen_bond_angstrom": 2.311, "share_of_its_oxygens_on_Si": 0.75, "share_of_its_oxygens_on_Hf": 0.44}}, "Si_O_Si_bridges": 40, "oxygens_on_one_Si": 16, "O_O_bonds": 0}, "structure_from_the_learned_potentials": {"cell_angstrom": [10.5, 10.5, 30.0], "elements": "O O O Si O O O Si Si Si O O O O Si O O O O O O O O O O Si Si O O O Si Si O Si O O Si O O O Si Si Si O Si O O Si O O O O O O O O Si O Si O O Si Si O Si O Si Si O Si O O O Hf O O Hf O O Hf O O O Hf O O Hf Hf Hf O O Hf Hf O O O Hf Hf O O O O O O O Hf O Hf Hf Hf O O O O O O O Hf O O Hf O O Hf O Hf O O O Hf Hf O Hf O O O O O O O O Hf Hf O Lu Ce Ce Ce O O O O Lu O Ce O O O Ce O O O O O Ce O O", "tags": "10011101101011011000001010011010111000100000101001110010001011000011011122122111111212222111221121222212211112121222111122112111111121211222212111111111111111111111111", "positions_angstrom": [[6.489, 9.968, 12.518], [8.244, 7.063, 5.459], [1.873, 1.411, 7.278], [1.546, 2.038, 12.111], [0.454, 1.021, 12.807], [2.525, 6.391, 10.421], [1.326, 9.439, 7.547], [7.579, 6.459, 11.264], [9.874, 2.51, 10.014], [7.905, 9.722, 8.754], [8.441, 1.737, 13.731], [9.821, 8.393, 6.737], [8.794, 7.096, 12.11], [2.797, 0.919, 11.891], [4.308, 3.884, 6.667], [2.202, 2.576, 16.481], [5.55, 3.5, 10.518], [9.495, 9.501, 9.084], [7.973, 9.884, 5.543], [5.726, 4.216, 5.944], [7.394, 2.097, 5.811], [3.8, 10.243, 7.772], [2.032, 2.955, 13.325], [7.485, 3.846, 7.86], [7.682, 6.074, 9.685], [7.238, 3.66, 6.247], [0.405, 1.994, 7.027], [0.818, 2.619, 10.781], [7.027, 5.15, 12.04], [1.698, 5.361, 8.014], [4.12, 7.883, 14.779], [2.68, 9.256, 8.395], [2.999, 3.901, 10.588], [2.886, 9.859, 11.292], [9.07, 1.464, 11.067], [7.784, 0.582, 7.873], [1.443, 4.853, 6.483], [3.001, 4.612, 5.973], [5.709, 3.164, 13.156], [8.394, 4.509, 5.469], [8.338, 4.94, 8.718], [3.43, 1.327, 7.668], [1.965, 6.646, 8.953], [0.536, 7.417, 9.01], [5.999, 9.218, 11.19], [4.382, 4.26, 8.271], [9.161, 3.979, 9.811], [0.031, 8.687, 8.14], [7.431, 8.528, 7.716], [2.198, 9.779, 9.845], [4.456, 5.324, 12.103], [6.403, 7.641, 11.447], [0.649, 3.451, 6.39], [0.347, 5.81, 5.68], [4.419, 9.418, 10.986], [4.195, 2.248, 6.58], [9.213, 5.822, 5.995], [9.158, 5.789, 7.622], [5.687, 4.233, 11.99], [9.852, 1.128, 6.147], [1.021, 6.364, 16.753], [1.342, 1.215, 16.732], [8.248, 0.815, 6.319], [3.086, 7.684, 8.334], [8.273, 8.459, 6.3], [10.147, 2.132, 8.423], [2.949, 5.257, 11.51], [4.204, 3.384, 9.632], [3.798, 1.894, 9.14], [9.314, 0.863, 12.657], [1.881, 5.515, 12.664], [6.874, 9.768, 9.956], [9.186, 1.093, 22.266], [5.263, 9.93, 22.966], [4.879, 6.247, 20.662], [3.989, 2.787, 24.164], [5.462, 6.25, 22.654], [3.106, 9.749, 20.361], [8.143, 9.002, 19.166], [2.696, 4.02, 20.243], [7.876, 4.903, 15.424], [5.833, 2.8, 20.485], [0.849, 8.974, 14.8], [2.882, 7.813, 23.91], [2.673, 7.089, 14.74], [1.094, 4.463, 22.471], [5.356, 2.717, 22.624], [7.816, 1.05, 23.802], [0.425, 6.459, 22.454], [9.451, 8.063, 21.764], [3.274, 2.239, 19.208], [2.028, 0.858, 19.986], [2.642, 4.466, 23.773], [3.443, 9.768, 24.359], [8.864, 3.738, 21.897], [7.215, 7.032, 21.607], [0.024, 2.661, 22.73], [9.347, 0.11, 18.716], [6.062, 8.198, 23.455], [6.911, 6.038, 24.151], [3.849, 4.37, 22.128], [6.377, 4.436, 22.247], [2.025, 6.362, 20.744], [8.776, 9.571, 23.764], [1.188, 8.408, 23.001], [5.948, 5.265, 15.718], [8.547, 1.91, 19.26], [1.861, 8.286, 16.602], [7.631, 3.376, 20.266], [8.037, 7.672, 23.325], [0.192, 10.221, 20.295], [9.185, 2.72, 24.283], [4.1, 9.263, 13.942], [1.511, 2.796, 24.336], [1.613, 6.221, 24.215], [1.166, 0.804, 22.795], [0.801, 1.086, 18.268], [8.43, 7.112, 19.984], [2.132, 7.797, 18.571], [5.924, 4.16, 17.463], [10.274, 9.9, 22.202], [3.916, 7.84, 22.252], [9.35, 6.518, 18.13], [0.797, 6.192, 18.91], [6.2, 0.107, 24.541], [9.495, 6.005, 16.138], [6.256, 6.684, 17.061], [10.416, 9.166, 17.232], [0.115, 5.843, 14.382], [3.453, 7.808, 20.184], [5.517, 5.779, 18.804], [4.022, 4.467, 15.554], [7.948, 4.364, 23.649], [1.461, 2.455, 21.028], [6.48, 0.989, 22.237], [5.068, 7.938, 18.929], [2.307, 10.415, 16.454], [6.71, 2.802, 24.132], [9.341, 6.096, 23.661], [3.866, 0.991, 22.288], [4.067, 6.078, 24.173], [9.441, 9.716, 15.559], [2.742, 1.186, 23.934], [5.236, 0.471, 17.663], [2.404, 0.06, 14.207], [5.921, 1.142, 14.073], [6.019, 9.171, 17.382], [0.572, 7.429, 13.144], [6.542, 2.338, 15.776], [2.0, 9.014, 12.334], [3.782, 4.801, 18.721], [9.142, 9.816, 13.23], [7.356, 8.274, 13.664], [7.055, 9.635, 15.281], [4.412, 2.553, 17.23], [4.112, 1.332, 14.912], [5.494, 7.008, 14.484], [7.378, 5.292, 19.553], [8.637, 2.65, 15.899], [1.176, 4.343, 19.043], [8.919, 7.727, 15.128], [8.533, 0.489, 16.909], [0.165, 1.081, 15.597], [10.025, 6.066, 20.553], [1.968, 4.538, 14.964], [4.009, 8.327, 16.374], [10.196, 4.002, 16.174]]}, "structure_after_r2SCAN": {"cell_angstrom": [10.5, 10.5, 30.0], "elements": "O O O Si O O O Si Si Si O O O O Si O O O O O O O O O O Si Si O O O Si Si O Si O O Si O O O Si Si Si O Si O O Si O O O O O O O O Si O Si O O Si Si O Si O Si Si O Si O O O Hf O O Hf O O Hf O O O Hf O O Hf Hf Hf O O Hf Hf O O O Hf Hf O O O O O O O Hf O Hf Hf Hf O O O O O O O Hf O O Hf O O Hf O Hf O O O Hf Hf O Hf O O O O O O O O Hf Hf O Lu Ce Ce Ce O O O O Lu O Ce O O O Ce O O O O O Ce O O", "tags": "10011101101011011000001010011010111000100000101001110010001011000011011122122111111212222111221121222212211112121222111122112111111121211222212111111111111111111111111", "positions_angstrom": [[6.466, 9.99, 12.499], [8.244, 7.063, 5.459], [1.873, 1.411, 7.278], [1.549, 2.079, 12.036], [0.47, 0.999, 12.662], [2.503, 6.383, 10.428], [1.326, 9.439, 7.547], [7.59, 6.477, 11.23], [9.871, 2.541, 9.98], [7.905, 9.722, 8.754], [8.494, 1.72, 13.636], [9.821, 8.393, 6.737], [8.817, 7.125, 12.046], [2.83, 0.991, 11.811], [4.308, 3.884, 6.667], [2.185, 2.735, 16.419], [5.596, 3.488, 10.48], [9.495, 9.501, 9.084], [7.973, 9.884, 5.543], [5.726, 4.216, 5.944], [7.394, 2.097, 5.811], [3.8, 10.243, 7.772], [1.978, 2.911, 13.328], [7.485, 3.846, 7.86], [7.661, 6.083, 9.655], [7.238, 3.66, 6.247], [0.405, 1.994, 7.027], [0.807, 2.704, 10.744], [7.076, 5.158, 12.014], [1.698, 5.361, 8.014], [4.102, 8.065, 14.696], [2.68, 9.256, 8.395], [3.037, 3.891, 10.61], [2.912, 9.92, 11.259], [9.068, 1.468, 10.976], [7.784, 0.582, 7.873], [1.443, 4.853, 6.483], [3.001, 4.612, 5.973], [5.728, 3.176, 13.113], [8.394, 4.509, 5.469], [8.338, 4.94, 8.718], [3.43, 1.327, 7.668], [1.965, 6.646, 8.953], [0.536, 7.417, 9.01], [5.999, 9.235, 11.17], [4.382, 4.26, 8.271], [9.172, 4.01, 9.803], [0.031, 8.687, 8.14], [7.431, 8.528, 7.716], [2.193, 9.813, 9.83], [4.531, 5.364, 12.025], [6.411, 7.658, 11.414], [0.649, 3.451, 6.39], [0.347, 5.81, 5.68], [4.424, 9.436, 10.936], [4.195, 2.248, 6.58], [9.213, 5.822, 5.995], [9.158, 5.789, 7.622], [5.737, 4.238, 11.945], [9.852, 1.128, 6.147], [0.984, 6.512, 16.624], [1.323, 1.378, 16.672], [8.248, 0.815, 6.319], [3.086, 7.684, 8.334], [8.273, 8.459, 6.3], [10.147, 2.132, 8.423], [3.004, 5.267, 11.503], [4.229, 3.377, 9.627], [3.798, 1.894, 9.14], [9.328, 0.855, 12.532], [1.974, 5.504, 12.692], [6.882, 9.794, 9.954], [9.066, 1.206, 22.099], [5.143, 10.043, 22.8], [4.74, 6.309, 20.49], [3.869, 2.9, 23.997], [5.342, 6.363, 22.487], [3.067, 9.86, 20.216], [8.031, 9.15, 18.955], [2.621, 4.125, 20.075], [7.871, 5.066, 15.272], [5.713, 2.942, 20.283], [0.849, 9.122, 14.705], [2.762, 7.926, 23.744], [2.66, 7.268, 14.616], [0.974, 4.576, 22.304], [5.236, 2.83, 22.457], [7.696, 1.163, 23.635], [0.305, 6.572, 22.287], [9.325, 8.192, 21.578], [3.194, 2.29, 19.061], [1.952, 0.964, 19.896], [2.522, 4.579, 23.606], [3.323, 9.881, 24.192], [8.754, 3.859, 21.74], [7.096, 7.148, 21.43], [-0.096, 2.774, 22.564], [9.266, 0.292, 18.593], [5.942, 8.312, 23.289], [6.791, 6.151, 23.984], [3.729, 4.483, 21.961], [6.257, 4.549, 22.08], [1.933, 6.459, 20.583], [8.656, 9.684, 23.597], [1.068, 8.521, 22.834], [5.933, 5.393, 15.592], [8.45, 2.044, 19.168], [1.833, 8.44, 16.502], [7.513, 3.527, 20.124], [7.917, 7.785, 23.158], [0.11, 10.332, 20.135], [9.065, 2.833, 24.117], [4.09, 9.5, 13.941], [1.391, 2.909, 24.169], [1.493, 6.334, 24.048], [1.046, 0.917, 22.629], [0.699, 1.274, 18.167], [8.338, 7.248, 19.829], [2.058, 7.919, 18.45], [5.94, 4.283, 17.309], [10.154, 10.013, 22.036], [3.796, 7.953, 22.086], [9.276, 6.648, 17.975], [0.716, 6.319, 18.782], [6.08, 0.22, 24.375], [9.482, 6.145, 16.005], [6.209, 6.809, 16.936], [10.374, 9.304, 17.115], [0.127, 5.953, 14.252], [3.372, 7.92, 20.034], [5.439, 5.871, 18.664], [4.02, 4.625, 15.432], [7.828, 4.477, 23.482], [1.387, 2.594, 20.879], [6.36, 1.102, 22.07], [5.024, 8.029, 18.812], [2.294, 10.567, 16.45], [6.59, 2.916, 23.965], [9.221, 6.209, 23.494], [3.746, 1.104, 22.121], [3.947, 6.191, 24.006], [9.452, 9.875, 15.45], [2.622, 1.299, 23.768], [5.289, 0.625, 17.465], [2.333, 0.299, 14.179], [5.86, 1.139, 14.088], [6.021, 9.24, 17.297], [0.601, 7.539, 13.078], [6.589, 2.452, 15.648], [2.045, 9.073, 12.305], [3.755, 4.805, 18.521], [9.154, 9.814, 13.075], [7.393, 8.317, 13.596], [7.13, 9.72, 15.228], [4.417, 2.636, 17.176], [4.063, 1.511, 14.907], [5.473, 7.188, 14.387], [7.298, 5.433, 19.399], [8.655, 2.8, 15.664], [1.12, 4.475, 18.855], [8.979, 7.852, 15.012], [8.597, 0.732, 16.75], [0.248, 1.208, 15.437], [9.914, 6.18, 20.396], [1.964, 4.624, 14.916], [3.987, 8.448, 16.305], [10.224, 4.142, 16.021]]}, "run_times": ["melt and quench of 2 cells with the learned potential PET-MAD, 64 runs (167 atoms): 2,022 to 11,481 s each on 4 vCPUs (AMD EPYC, Intel Xeon).", "r²SCAN relaxation, 128 runs (167 atoms): 419 to 11,751 s each on 16 vCPUs (AMD EPYC, Intel Xeon).", "HSE06 single point, 4 runs (167 atoms): 603 to 1,278 s each on 16 vCPUs (AMD EPYC, Intel Xeon)."]}